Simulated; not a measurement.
{"formula": "Sr2Cr2O7", "space_group": "C2/m", "property": "band gap and magnetic moments under pressure", "method": {"name": "r²SCAN+U (U = 1 eV on Cr), from cells of slightly less and more volume with the shape and atoms relaxed, at 0 K", "program": "dft", "known_error": "In our tests of r²SCAN on nine mostly stiff crystals without moments, the gap's dE/d ln V was on average 1.0 eV from the measured one and its dE/dP 7 meV per GPa, though a soft crystal's error per GPa can be many times that, and those tests say nothing of a magnet's slopes."}, "notes": ["The remaining notes are on the crystal's structure and ground state.", "r²SCAN+U can choose the wrong magnetic order, or give one to a crystal that really has none."], "caution": "Some of these results are doubtful; see the notes after them.", "values": {"gap_slope_with_pressure_meV_per_GPa": 4.1, "gap_slope_with_log_volume_eV": -0.26, "least_direct_gap_slope_with_log_volume_eV": -0.31, "log_moment_slope_with_log_volume": 0.32, "hydrostatic_bulk_modulus_GPa": 63.1}, "structure": {"cell": {"a": 7.51, "b": 9.754, "c": 4.964, "beta": 100.71}, "sites": [["Sr", "4g", 0, 0.3025, 0], ["Cr", "4i", 0.2161, 0, 0.4175], ["O", "2c", 0, 0, 0.5], ["O", "4i", 0.3661, 0, 0.7117], ["O", "8j", 0.2366, 0.1421, 0.2338]], "relaxed_in": "r²SCAN+U (U = 1 eV on Cr)", "starting_structure": "a calculated one from the Alexandria database"}, "ground_state": {"method": "r²SCAN+U", "program": "dft", "energy_above_hull_meV_per_atom": 111, "band_gap_eV": 0.51, "magnetic_order": "antiferromagnetic", "kind_of_order_is_decided_in_this_method": false}, "notes_on_the_results": {"notes": ["With 2% less and more volume (steps of 0.02 in ln V), and the shape and atoms relaxed, in the same magnetic order, the pressure changes by +1.27 and −1.26 GPa, which is a bulk modulus of 63.1 GPa. Each 1% of volume changes a by 0.10%, b by 0.56% and c by 0.39%, and the angles too.", "The r²SCAN+U gap changes by +5 meV when squeezed and by −5 meV when stretched, so dE/d ln V is −0.26 eV and dE/dP is 4.1 meV per GPa.", "The least direct gap changes by +6 meV when squeezed and by −6 meV when stretched, so its dE/d ln V is −0.31 eV and its dE/dP is 4.9 meV per GPa.", "The integral of the spin density's size, which is 0.23 μB per atom, changes by −0.66% when squeezed and by +0.64% when stretched, so d ln m/d ln V is 0.32.", "A slope of under 1 eV in the volume is within the method's error, so even its sign is unsure.", "The remaining notes are on the crystal's structure and ground state.", "The magnetic order is undecided, since the lowest states are too close to rank with confidence.", "The gap depends on the order: in r²SCAN+U and on the same k-points, another state, with a net moment of 2.0 μB per formula unit, has a gap that is 0.25 eV narrower.", "In its magnetic order, a distortion shifts atoms by up to 0.02 Å, which is averaged out in the structure that is given.", "In our tests on oxides of tetravalent or pentavalent Cr, so narrow a gap in r²SCAN with a U was typically a quarter of HSE06's. So it may be several times too narrow, though the only one that we could set against measurement was too wide."]}, "run_times": {"this_property": ["r²SCAN+U relaxation in a fixed cell, 9 runs (22 atoms, 120 k-points, spin-polarised): from 26 s (2 steps) to 3.3 min (5 steps) on 16 vCPUs, summing to 17 min.", "r²SCAN+U single point with band energies, 3 runs (22 atoms, 120 k-points, spin-polarised): from 75 s (bands at 48 k-points) to 96 s (bands at 47 k-points) on 16 vCPUs (Intel Xeon), summing to 4.1 min.", "Together these used 5.5 vCPU-hours."]}}